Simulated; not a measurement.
{"material": "amorphous Al₀.₈Ta₀.₂O₁.₂₄N₀.₃₁ on 4H-SiC", "family": "amorphous insulators on GaN and silicon carbide", "design": {"channel": "4H-SiC", "host": "Al", "guest": "Ta", "share": 0.2, "nitrogen": 0.2}, "what": "one periodic stack of amorphous Al₀.₈Ta₀.₂O₁.₂₄N₀.₃₁ and 4H-SiC(0001), with two interfaces", "formula": "Al35Ta9C120H24N16O63Si120", "method": "Quenched from the melt with the learned potential PET-MAD, and partly relaxed in r²SCAN with the channel's inner planes held. The barriers use this stack's line-up, HSE06 edges for the channel, and dielectric-dependent PBE0 edges for the vibrating glass. The channel is two mirrored halves, whose backs are capped with hydrogen and face each other across a gap.", "check_against_measurements": {"summary": "Barriers for holes were compared with 18 photoemission values from three groups, mostly of simple oxides on GaN. A change of insulator within one group's values was 0.63 eV off, against 1.03 eV for predicting no change, but among the metal oxides alone it was hardly better than predicting no change. Barriers for electrons failed the same check (1.6 eV off, no better than no change), and oxynitrides, the interface's own dipole and the other properties are unchecked.", "properties": {"barrier for holes": {"bar": "missed, with an error in a change of 0.63 eV, where 0.5 was allowed and predicting no change gives 1.03", "least_change_taken_as_resolved": "0.65 eV"}}, "failed": {"barrier for electrons": "an error in a change of 1.63 eV, against a bar of 0.50 and 1.60 for predicting no change"}}, "known_limit": "Against 12 measured cases on GaN and SiC, ten of this method's conduction edges were within about 0.8 eV, as often high as low. MgO's was about 3 eV too low, and that of an oxide of Al and Ti 1.5 eV too high. So a change in the barrier for electrons between insulators was no better than predicting none.", "caveats": ["By our own rule, a cell is partly crystallised if its cations' strongest Bragg peak is over half a perfect crystal's. Glassy ones have 0.15 to 0.4 of it, and some lie between.", "The hybrid's gaps of these glasses can miss those of real films by about 2 eV either way. Silica's is 9.9 eV against a measured 8.9 (Afanas'ev and Stesmans, 2000), and MgO's barriers on GaN are 2.3 eV for holes and 0.1 for electrons, against a measured 1.2 and 2.8 (Supardan and colleagues, 2019)."], "against_photoemission": "This very pair wasn't compared. In the check's Al₂O₃ on 4H-SiC, the insulator's conduction edge over the channel's valence edge is 0.82 eV below one group's measured value, and the barrier for holes is 0.71 eV above one group's measured value. Nitrogen moves the valence edge, and this design may miss by another amount.", "quench_ps": 13.8, "partly_crystallised": false, "strongest_bragg_peak_of_the_cations": 0.26, "barriers_ev": {"electrons": 0.703, "holes": 1.967}, "r2scan_gap_at_one_k_point_ev": 2.142, "largest_force_left_ev_angstrom": 0.107, "structure_from_learned_potential": {"lattice_angstrom": [[9.228, 5.328, 0.0], [-9.228, 5.328, 0.0], [0.0, 0.0, 44.946]], "sites_fractional": [["Si", 0.9991, 0.4978, 0.6098], ["Si", 0.1657, 0.8323, 0.6092], ["Si", 0.0001, 0.0007, 0.6109], ["Si", 0.1646, 0.3308, 0.61], ["Si", 0.3312, 0.6639, 0.6085], ["Si", 0.3342, 0.1664, 0.6125], ["Si", 0.5001, 0.4995, 0.6097], ["Si", 0.6656, 0.8316, 0.6099], ["Si", 0.4983, 0.0006, 0.6095], ["Si", 0.6629, 0.3302, 0.6107], ["Si", 0.8322, 0.668, 0.6076], ["Si", 0.8273, 0.1647, 0.6116], ["C", 0.1656, 0.665, 0.5955], ["C", 0.333, 0.0013, 0.5959], ["C", 0.1684, 0.1671, 0.5968], ["C", 0.3315, 0.4974, 0.5956], ["C", 0.4979, 0.8328, 0.5962], ["C", 0.4982, 0.3323, 0.5966], ["C", 0.6646, 0.6656, 0.5948], ["C", 0.8321, 0.9997, 0.597], ["C", 0.6642, 0.1657, 0.5956], ["C", 0.8316, 0.498, 0.5967], ["C", 0.9999, 0.8345, 0.5955], ["C", 0.9976, 0.3295, 0.5964], ["Si", 0.1666, 0.6664, 0.5536], ["Si", 0.3335, 0.001, 0.5539], ["Si", 0.1674, 0.1669, 0.5543], ["Si", 0.3327, 0.499, 0.5536], ["Si", 0.4995, 0.8335, 0.5538], ["Si", 0.4993, 0.3327, 0.5542], ["Si", 0.6662, 0.6665, 0.5533], ["Si", 0.8333, 0.0002, 0.5544], ["Si", 0.6662, 0.1665, 0.5538], ["Si", 0.8328, 0.4991, 0.554], ["Si", 0.0002, 0.8341, 0.5537], ["Si", 0.9994, 0.3321, 0.5541], ["C", 0.1667, 0.5, 0.5398], ["C", 0.3333, 0.8333, 0.5398], ["C", 0.1667, 1.0, 0.5398], ["C", 0.3333, 0.3333, 0.5398], ["C", 0.5, 0.6667, 0.5398], ["C", 0.5, 0.1667, 0.5398], ["C", 0.6667, 0.5, 0.5398], ["C", 0.8333, 0.8333, 0.5398], ["C", 0.6667, 1.0, 0.5398], ["C", 0.8333, 0.3333, 0.5398], ["C", 0.0, 0.6667, 0.5398], ["C", 0.0, 0.1667, 0.5398], ["Si", 0.1667, 0.5, 0.4977], ["Si", 0.3333, 0.8333, 0.4977], ["Si", 0.1667, 1.0, 0.4977], ["Si", 0.3333, 0.3333, 0.4977], ["Si", 0.5, 0.6667, 0.4977], ["Si", 0.5, 0.1667, 0.4977], ["Si", 0.6667, 0.5, 0.4977], ["Si", 0.8333, 0.8333, 0.4977], ["Si", 0.6667, 1.0, 0.4977], ["Si", 0.8333, 0.3333, 0.4977], ["Si", 0.0, 0.6667, 0.4977], ["Si", 0.0, 0.1667, 0.4977], ["C", 0.1667, 0.6667, 0.4836], ["C", 0.3333, 0.0, 0.4836], ["C", 0.1667, 0.1667, 0.4836], ["C", 0.3333, 0.5, 0.4836], ["C", 0.5, 0.8333, 0.4836], ["C", 0.5, 0.3333, 0.4836], ["C", 0.6667, 0.6667, 0.4836], ["C", 0.8333, 0.0, 0.4836], ["C", 0.6667, 0.1667, 0.4836], ["C", 0.8333, 0.5, 0.4836], ["C", 0.0, 0.8333, 0.4836], ["C", 0.0, 0.3333, 0.4836], ["Si", 0.1667, 0.6667, 0.4416], ["Si", 0.3333, 0.0, 0.4416], ["Si", 0.1667, 0.1667, 0.4416], ["Si", 0.3333, 0.5, 0.4416], ["Si", 0.5, 0.8333, 0.4416], ["Si", 0.5, 0.3333, 0.4416], ["Si", 0.6667, 0.6667, 0.4416], ["Si", 0.8333, 0.0, 0.4416], ["Si", 0.6667, 0.1667, 0.4416], ["Si", 0.8333, 0.5, 0.4416], ["Si", 0.0, 0.8333, 0.4416], ["Si", 0.0, 0.3333, 0.4416], ["C", 1.0, 0.5, 0.4278], ["C", 0.1667, 0.8333, 0.4278], ["C", 0.0, 0.0, 0.4278], ["C", 0.1667, 0.3333, 0.4278], ["C", 0.3333, 0.6667, 0.4278], ["C", 0.3333, 0.1667, 0.4278], ["C", 0.5, 0.5, 0.4278], ["C", 0.6667, 0.8333, 0.4278], ["C", 0.5, 1.0, 0.4278], ["C", 0.6667, 0.3333, 0.4278], ["C", 0.8333, 0.6667, 0.4278], ["C", 0.8333, 0.1667, 0.4278], ["Si", 1.0, 0.5, 0.3856], ["Si", 0.1667, 0.8333, 0.3856], ["Si", 0.0, 0.0, 0.3856], ["Si", 0.1667, 0.3333, 0.3856], ["Si", 0.3333, 0.6667, 0.3856], ["Si", 0.3333, 0.1667, 0.3856], ["Si", 0.5, 0.5, 0.3856], ["Si", 0.6667, 0.8333, 0.3856], ["Si", 0.5, 1.0, 0.3856], ["Si", 0.6667, 0.3333, 0.3856], ["Si", 0.8333, 0.6667, 0.3856], ["Si", 0.8333, 0.1667, 0.3856], ["C", 0.1667, 0.6667, 0.3716], ["C", 0.3333, 0.0, 0.3716], ["C", 0.1667, 0.1667, 0.3716], ["C", 0.3333, 0.5, 0.3716], ["C", 0.5, 0.8333, 0.3716], ["C", 0.5, 0.3333, 0.3716], ["C", 0.6667, 0.6667, 0.3716], ["C", 0.8333, 0.0, 0.3716], ["C", 0.6667, 0.1667, 0.3716], ["C", 0.8333, 0.5, 0.3716], ["C", 0.0, 0.8333, 0.3716], ["C", 0.0, 0.3333, 0.3716], ["H", 0.1667, 0.6667, 0.3478], ["H", 0.3333, 0.0, 0.3478], ["H", 0.1667, 0.1667, 0.3478], ["H", 0.3333, 0.5, 0.3478], ["H", 0.5, 0.8333, 0.3478], ["H", 0.5, 0.3333, 0.3478], ["H", 0.6667, 0.6667, 0.3478], ["H", 0.8333, 0.0, 0.3478], ["H", 0.6667, 0.1667, 0.3478], ["H", 0.8333, 0.5, 0.3478], ["H", 0.0, 0.8333, 0.3478], ["H", 0.0, 0.3333, 0.3478], ["Si", 0.0026, 0.5066, 0.0026], ["Si", 0.165, 0.8366, 0.0005], ["Si", 0.0064, 0.0076, 0.0001], ["Si", 0.1736, 0.3402, 0.9995], ["Si", 0.3331, 0.673, 0.0009], ["Si", 0.3406, 0.1784, 0.9988], ["Si", 0.5058, 0.5094, 0.9986], ["Si", 0.6708, 0.8487, 0.9981], ["Si", 0.5014, 0.0079, 0.9999], ["Si", 0.668, 0.3385, 0.9998], ["Si", 0.8374, 0.6787, 0.9997], ["Si", 0.8411, 0.1782, 0.0011], ["C", 0.1696, 0.6741, 0.0153], ["C", 0.3333, 0.0063, 0.0128], ["C", 0.1721, 0.1733, 0.0138], ["C", 0.3373, 0.5077, 0.0135], ["C", 0.5019, 0.8399, 0.0133], ["C", 0.504, 0.3416, 0.0142], ["C", 0.6707, 0.679, 0.0128], ["C", 0.8377, 0.0082, 0.0133], ["C", 0.6701, 0.1724, 0.0141], ["C", 0.8335, 0.5077, 0.0133], ["C", 0.0025, 0.8394, 0.0148], ["C", 0.0062, 0.3405, 0.0149], ["Si", 0.1675, 0.6681, 0.0567], ["Si", 0.3331, 0.0014, 0.0556], ["Si", 0.168, 0.1679, 0.0558], ["Si", 0.334, 0.5011, 0.0557], ["Si", 0.5007, 0.8342, 0.0558], ["Si", 0.5005, 0.3347, 0.0558], ["Si", 0.6672, 0.669, 0.0554], ["Si", 0.8337, 0.0008, 0.0558], ["Si", 0.667, 0.1675, 0.056], ["Si", 0.8325, 0.5014, 0.0558], ["Si", 0.0003, 0.8341, 0.0563], ["Si", 0.0013, 0.3341, 0.0565], ["C", 0.1667, 0.5, 0.0699], ["C", 0.3333, 0.8333, 0.0699], ["C", 0.1667, 1.0, 0.0699], ["C", 0.3333, 0.3333, 0.0699], ["C", 0.5, 0.6667, 0.0699], ["C", 0.5, 0.1667, 0.0699], ["C", 0.6667, 0.5, 0.0699], ["C", 0.8333, 0.8333, 0.0699], ["C", 0.6667, 1.0, 0.0699], ["C", 0.8333, 0.3333, 0.0699], ["C", 0.0, 0.6667, 0.0699], ["C", 0.0, 0.1667, 0.0699], ["Si", 0.1667, 0.5, 0.112], ["Si", 0.3333, 0.8333, 0.112], ["Si", 0.1667, 1.0, 0.112], ["Si", 0.3333, 0.3333, 0.112], ["Si", 0.5, 0.6667, 0.112], ["Si", 0.5, 0.1667, 0.112], ["Si", 0.6667, 0.5, 0.112], ["Si", 0.8333, 0.8333, 0.112], ["Si", 0.6667, 1.0, 0.112], ["Si", 0.8333, 0.3333, 0.112], ["Si", 0.0, 0.6667, 0.112], ["Si", 0.0, 0.1667, 0.112], ["C", 0.1667, 0.6667, 0.1261], ["C", 0.3333, 0.0, 0.1261], ["C", 0.1667, 0.1667, 0.1261], ["C", 0.3333, 0.5, 0.1261], ["C", 0.5, 0.8333, 0.1261], ["C", 0.5, 0.3333, 0.1261], ["C", 0.6667, 0.6667, 0.1261], ["C", 0.8333, 0.0, 0.1261], ["C", 0.6667, 0.1667, 0.1261], ["C", 0.8333, 0.5, 0.1261], ["C", 0.0, 0.8333, 0.1261], ["C", 0.0, 0.3333, 0.1261], ["Si", 0.1667, 0.6667, 0.1681], ["Si", 0.3333, 0.0, 0.1681], ["Si", 0.1667, 0.1667, 0.1681], ["Si", 0.3333, 0.5, 0.1681], ["Si", 0.5, 0.8333, 0.1681], ["Si", 0.5, 0.3333, 0.1681], ["Si", 0.6667, 0.6667, 0.1681], ["Si", 0.8333, 0.0, 0.1681], ["Si", 0.6667, 0.1667, 0.1681], ["Si", 0.8333, 0.5, 0.1681], ["Si", 0.0, 0.8333, 0.1681], ["Si", 0.0, 0.3333, 0.1681], ["C", 1.0, 0.5, 0.1819], ["C", 0.1667, 0.8333, 0.1819], ["C", 0.0, 0.0, 0.1819], ["C", 0.1667, 0.3333, 0.1819], ["C", 0.3333, 0.6667, 0.1819], ["C", 0.3333, 0.1667, 0.1819], ["C", 0.5, 0.5, 0.1819], ["C", 0.6667, 0.8333, 0.1819], ["C", 0.5, 1.0, 0.1819], ["C", 0.6667, 0.3333, 0.1819], ["C", 0.8333, 0.6667, 0.1819], ["C", 0.8333, 0.1667, 0.1819], ["Si", 1.0, 0.5, 0.2241], ["Si", 0.1667, 0.8333, 0.2241], ["Si", 0.0, 0.0, 0.2241], ["Si", 0.1667, 0.3333, 0.2241], ["Si", 0.3333, 0.6667, 0.2241], ["Si", 0.3333, 0.1667, 0.2241], ["Si", 0.5, 0.5, 0.2241], ["Si", 0.6667, 0.8333, 0.2241], ["Si", 0.5, 1.0, 0.2241], ["Si", 0.6667, 0.3333, 0.2241], ["Si", 0.8333, 0.6667, 0.2241], ["Si", 0.8333, 0.1667, 0.2241], ["C", 0.1667, 0.6667, 0.2381], ["C", 0.3333, 0.0, 0.2381], ["C", 0.1667, 0.1667, 0.2381], ["C", 0.3333, 0.5, 0.2381], ["C", 0.5, 0.8333, 0.2381], ["C", 0.5, 0.3333, 0.2381], ["C", 0.6667, 0.6667, 0.2381], ["C", 0.8333, 0.0, 0.2381], ["C", 0.6667, 0.1667, 0.2381], ["C", 0.8333, 0.5, 0.2381], ["C", 0.0, 0.8333, 0.2381], ["C", 0.0, 0.3333, 0.2381], ["H", 0.1667, 0.6667, 0.2619], ["H", 0.3333, 0.0, 0.2619], ["H", 0.1667, 0.1667, 0.2619], ["H", 0.3333, 0.5, 0.2619], ["H", 0.5, 0.8333, 0.2619], ["H", 0.5, 0.3333, 0.2619], ["H", 0.6667, 0.6667, 0.2619], ["H", 0.8333, 0.0, 0.2619], ["H", 0.6667, 0.1667, 0.2619], ["H", 0.8333, 0.5, 0.2619], ["H", 0.0, 0.8333, 0.2619], ["H", 0.0, 0.3333, 0.2619], ["O", 0.8034, 0.1633, 0.6473], ["Ta", 0.1206, 0.6741, 0.7211], ["O", 0.8014, 0.9803, 0.8087], ["Al", 0.3202, 0.9792, 0.6639], ["N", 0.6874, 0.1404, 0.9139], ["N", 0.2544, 0.9438, 0.8518], ["Ta", 0.8093, 0.6748, 0.6843], ["Al", 0.6687, 0.6857, 0.9462], ["N", 0.1122, 0.1281, 0.7062], ["Al", 0.5247, 0.3243, 0.6754], ["Ta", 0.2738, 0.2739, 0.7289], ["N", 0.665, 0.8617, 0.9572], ["Al", 0.0716, 0.1078, 0.8954], ["Al", 0.798, 0.0088, 0.7692], ["N", 0.1845, 0.3363, 0.9614], ["O", 0.6999, 0.6859, 0.9095], ["O", 0.5506, 0.1761, 0.8601], ["Al", 0.4824, 0.84, 0.9452], ["Ta", 0.0206, 0.4792, 0.828], ["Al", 0.4361, 0.044, 0.8322], ["N", 0.332, 0.1611, 0.6524], ["O", 0.8045, 0.167, 0.756], ["O", 0.0533, 0.1619, 0.8562], ["Al", 0.2162, 0.9174, 0.8917], ["O", 0.3972, 0.3539, 0.6981], ["Al", 0.2928, 0.1133, 0.7872], ["O", 0.7411, 0.0636, 0.8542], ["N", 0.6816, 0.3232, 0.7572], ["O", 0.647, 0.8127, 0.6457], ["Ta", 0.5463, 0.1685, 0.9348], ["O", 0.9336, 0.7888, 0.8161], ["Al", 0.6318, 0.1514, 0.7314], ["O", 0.4383, 0.8035, 0.9075], ["Al", 0.1608, 0.4982, 0.6624], ["O", 0.8424, 0.7095, 0.9624], ["O", 0.8307, 0.6807, 0.6438], ["O", 0.6759, 0.0419, 0.7027], ["O", 0.9621, 0.6557, 0.6957], ["O", 0.0157, 0.4966, 0.6455], ["O", 0.379, 0.0637, 0.9077], ["O", 0.3925, 0.3269, 0.8514], ["O", 0.2951, 0.9055, 0.699], ["O", 0.1776, 0.8375, 0.6449], ["O", 0.6817, 0.5461, 0.8573], ["O", 0.9881, 0.6447, 0.8511], ["Ta", 0.383, 0.6447, 0.8817], ["Al", 0.22, 0.2701, 0.8337], ["Al", 0.7154, 0.1947, 0.8743], ["N", 0.4765, 0.9051, 0.8131], ["Ta", 0.8646, 0.3667, 0.7711], ["O", 0.8639, 0.1931, 0.9643], ["Al", 0.9058, 0.1427, 0.8325], ["O", 0.0138, 0.5116, 0.9671], ["Al", 0.6598, 0.8712, 0.7123], ["O", 0.3618, 0.2005, 0.9623], ["N", 0.4976, 0.0061, 0.9617], ["O", 0.848, 0.5273, 0.9073], ["O", 0.6289, 0.519, 0.8051], ["O", 0.9985, 0.522, 0.7468], ["O", 0.331, 0.6404, 0.6462], ["O", 0.2975, 0.1175, 0.748], ["Al", 0.0124, 0.8584, 0.944], ["Al", 0.7781, 0.0575, 0.9356], ["O", 0.2769, 0.7734, 0.7488], ["O", 0.0142, 0.0173, 0.6468], ["Al", 0.6547, 0.1343, 0.6696], ["O", 0.5309, 0.7065, 0.6989], ["N", 0.9777, 0.3039, 0.8084], ["O", 0.5016, 0.5083, 0.6463], ["O", 0.9509, 0.1406, 0.9171], ["Al", 0.5172, 0.5119, 0.8363], ["O", 0.1547, 0.1382, 0.8042], ["Al", 0.1586, 0.1614, 0.6659], ["O", 0.6635, 0.4983, 0.6923], ["Al", 0.0044, 0.953, 0.7247], ["N", 0.5142, 0.6986, 0.8461], ["N", 0.0911, 0.4764, 0.9186], ["O", 0.3234, 0.6928, 0.9632], ["Ta", 0.343, 0.353, 0.9365], ["N", 0.259, 0.2253, 0.9035], ["O", 0.0909, 0.8528, 0.7343], ["Al", 0.3496, 0.6949, 0.8195], ["N", 0.2058, 0.576, 0.86], ["O", 0.1753, 0.5653, 0.698], ["O", 0.3128, 0.4442, 0.8158], ["O", 0.0114, 0.9978, 0.9642], ["O", 0.55, 0.3489, 0.9086], ["Al", 0.6929, 0.5313, 0.8961], ["O", 0.4804, 0.0162, 0.7509], ["Al", 0.3403, 0.4808, 0.7767], ["Al", 0.8092, 0.5997, 0.8264], ["O", 0.1474, 0.7426, 0.9098], ["O", 0.4929, 0.0073, 0.6473], ["O", 0.1369, 0.8104, 0.9634], ["O", 0.0594, 0.9334, 0.9068], ["O", 0.4049, 0.6662, 0.7827], ["O", 0.5741, 0.2036, 0.6969], ["O", 0.9444, 0.9765, 0.7612], ["Al", 0.4163, 0.2247, 0.8817], ["O", 0.1653, 0.3334, 0.6488], ["O", 0.2137, 0.394, 0.7478], ["O", 0.4201, 0.3711, 0.7671], ["O", 0.1697, 0.6668, 0.8097], ["N", 0.5155, 0.5196, 0.9611], ["O", 0.8925, 0.3603, 0.865], ["Al", 0.0266, 0.3123, 0.9401], ["O", 0.6357, 0.8767, 0.7524], ["O", 0.8249, 0.8421, 0.708], ["N", 0.8626, 0.4783, 0.8059], ["O", 0.6468, 0.3137, 0.6469], ["O", 0.459, 0.1866, 0.8045], ["O", 0.3902, 0.5134, 0.9068], ["Al", 0.4579, 0.8491, 0.7681], ["Al", 0.0187, 0.9433, 0.7937], ["Al", 0.4992, 0.6623, 0.6624], ["O", 0.1794, 0.9243, 0.7922], ["Al", 0.1493, 0.6453, 0.9442], ["O", 0.6604, 0.3173, 0.9639], ["Al", 0.2984, 0.9542, 0.7364], ["Al", 0.5687, 0.3598, 0.7826], ["Ta", 0.0141, 0.546, 0.8901], ["Al", 0.6301, 0.9006, 0.8316], ["Al", 0.1213, 0.8021, 0.826]]}, "structure_after_r2scan": {"lattice_angstrom": [[9.228, 5.328, 0.0], [-9.228, 5.328, 0.0], [0.0, 0.0, 44.946]], "sites_fractional": [["Si", 0.9987, 0.4959, 0.6096], ["Si", 0.1645, 0.8299, 0.609], ["Si", 0.9989, 0.9986, 0.6105], ["Si", 0.1638, 0.3282, 0.6097], ["Si", 0.33, 0.662, 0.6082], ["Si", 0.334, 0.1642, 0.6119], ["Si", 0.4989, 0.4975, 0.6093], ["Si", 0.6646, 0.8298, 0.6097], ["Si", 0.4984, 0.9984, 0.6088], ["Si", 0.662, 0.3296, 0.6103], ["Si", 0.8316, 0.6655, 0.6077], ["Si", 0.8264, 0.1625, 0.6113], ["C", 0.1647, 0.6634, 0.5953], ["C", 0.3325, 0.9989, 0.5957], ["C", 0.1675, 0.1649, 0.5965], ["C", 0.3302, 0.4956, 0.5954], ["C", 0.4973, 0.8307, 0.5959], ["C", 0.4971, 0.3309, 0.5961], ["C", 0.6647, 0.6643, 0.5949], ["C", 0.8312, 0.9979, 0.5968], ["C", 0.6639, 0.1647, 0.5955], ["C", 0.8315, 0.4968, 0.5965], ["C", 0.9987, 0.8323, 0.5956], ["C", 0.9966, 0.3274, 0.5964], ["Si", 0.1665, 0.6661, 0.5535], ["Si", 0.3335, 0.0005, 0.5538], ["Si", 0.1673, 0.1667, 0.5542], ["Si", 0.3324, 0.4986, 0.5535], ["Si", 0.4994, 0.833, 0.5537], ["Si", 0.499, 0.3325, 0.5541], ["Si", 0.6663, 0.6663, 0.5534], ["Si", 0.833, 0.9997, 0.5544], ["Si", 0.6662, 0.1664, 0.5538], ["Si", 0.8329, 0.499, 0.554], ["Si", 0.9998, 0.8336, 0.5537], ["Si", 0.9992, 0.3316, 0.5541], ["C", 0.1667, 0.5, 0.5398], ["C", 0.3333, 0.8333, 0.5398], ["C", 0.1667, 1.0, 0.5398], ["C", 0.3333, 0.3333, 0.5398], ["C", 0.5, 0.6667, 0.5398], ["C", 0.5, 0.1667, 0.5398], ["C", 0.6667, 0.5, 0.5398], ["C", 0.8333, 0.8333, 0.5398], ["C", 0.6667, 1.0, 0.5398], ["C", 0.8333, 0.3333, 0.5398], ["C", 0.0, 0.6667, 0.5398], ["C", 0.0, 0.1667, 0.5398], ["Si", 0.1667, 0.5, 0.4977], ["Si", 0.3333, 0.8333, 0.4977], ["Si", 0.1667, 1.0, 0.4977], ["Si", 0.3333, 0.3333, 0.4977], ["Si", 0.5, 0.6667, 0.4977], ["Si", 0.5, 0.1667, 0.4977], ["Si", 0.6667, 0.5, 0.4977], ["Si", 0.8333, 0.8333, 0.4977], ["Si", 0.6667, 1.0, 0.4977], ["Si", 0.8333, 0.3333, 0.4977], ["Si", 0.0, 0.6667, 0.4977], ["Si", 0.0, 0.1667, 0.4977], ["C", 0.1667, 0.6667, 0.4836], ["C", 0.3333, 0.0, 0.4836], ["C", 0.1667, 0.1667, 0.4836], ["C", 0.3333, 0.5, 0.4836], ["C", 0.5, 0.8333, 0.4836], ["C", 0.5, 0.3333, 0.4836], ["C", 0.6667, 0.6667, 0.4836], ["C", 0.8333, 0.0, 0.4836], ["C", 0.6667, 0.1667, 0.4836], ["C", 0.8333, 0.5, 0.4836], ["C", 0.0, 0.8333, 0.4836], ["C", 0.0, 0.3333, 0.4836], ["Si", 0.1667, 0.6667, 0.4416], ["Si", 0.3333, 0.0, 0.4416], ["Si", 0.1667, 0.1667, 0.4416], ["Si", 0.3333, 0.5, 0.4416], ["Si", 0.5, 0.8333, 0.4416], ["Si", 0.5, 0.3333, 0.4416], ["Si", 0.6667, 0.6667, 0.4416], ["Si", 0.8333, 0.0, 0.4416], ["Si", 0.6667, 0.1667, 0.4416], ["Si", 0.8333, 0.5, 0.4416], ["Si", 0.0, 0.8333, 0.4416], ["Si", 0.0, 0.3333, 0.4416], ["C", 1.0, 0.5, 0.4278], ["C", 0.1667, 0.8333, 0.4278], ["C", 0.0, 0.0, 0.4278], ["C", 0.1667, 0.3333, 0.4278], ["C", 0.3333, 0.6667, 0.4278], ["C", 0.3333, 0.1667, 0.4278], ["C", 0.5, 0.5, 0.4278], ["C", 0.6667, 0.8333, 0.4278], ["C", 0.5, 1.0, 0.4278], ["C", 0.6667, 0.3333, 0.4278], ["C", 0.8333, 0.6667, 0.4278], ["C", 0.8333, 0.1667, 0.4278], ["Si", 1.0, 0.5, 0.3856], ["Si", 0.1667, 0.8333, 0.3856], ["Si", 0.0, 0.0, 0.3856], ["Si", 0.1667, 0.3333, 0.3856], ["Si", 0.3333, 0.6667, 0.3856], ["Si", 0.3333, 0.1667, 0.3856], ["Si", 0.5, 0.5, 0.3856], ["Si", 0.6667, 0.8333, 0.3856], ["Si", 0.5, 1.0, 0.3856], ["Si", 0.6667, 0.3333, 0.3856], ["Si", 0.8333, 0.6667, 0.3856], ["Si", 0.8333, 0.1667, 0.3856], ["C", 0.1667, 0.6667, 0.3716], ["C", 0.3333, 0.0, 0.3716], ["C", 0.1667, 0.1667, 0.3716], ["C", 0.3333, 0.5, 0.3716], ["C", 0.5, 0.8333, 0.3716], ["C", 0.5, 0.3333, 0.3716], ["C", 0.6667, 0.6667, 0.3716], ["C", 0.8333, 0.0, 0.3716], ["C", 0.6667, 0.1667, 0.3716], ["C", 0.8333, 0.5, 0.3716], ["C", 0.0, 0.8333, 0.3716], ["C", 0.0, 0.3333, 0.3716], ["H", 0.1667, 0.6667, 0.3478], ["H", 0.3333, 0.0, 0.3478], ["H", 0.1667, 0.1667, 0.3478], ["H", 0.3333, 0.5, 0.3478], ["H", 0.5, 0.8333, 0.3478], ["H", 0.5, 0.3333, 0.3478], ["H", 0.6667, 0.6667, 0.3478], ["H", 0.8333, 0.0, 0.3478], ["H", 0.6667, 0.1667, 0.3478], ["H", 0.8333, 0.5, 0.3478], ["H", 0.0, 0.8333, 0.3478], ["H", 0.0, 0.3333, 0.3478], ["Si", 0.0005, 0.5023, 0.0023], ["Si", 0.1641, 0.8319, 0.0006], ["Si", 0.0048, 0.0024, 0.0001], ["Si", 0.1723, 0.3351, 0.9997], ["Si", 0.331, 0.6678, 0.0011], ["Si", 0.3386, 0.1722, 0.9995], ["Si", 0.5039, 0.5032, 0.9985], ["Si", 0.6691, 0.8428, 0.9981], ["Si", 0.4991, 0.0017, 0.0001], ["Si", 0.6663, 0.3323, 0.9996], ["Si", 0.836, 0.673, 1.0], ["Si", 0.84, 0.1734, 0.0012], ["C", 0.1679, 0.6695, 0.0153], ["C", 0.3322, 0.0014, 0.0131], ["C", 0.1703, 0.1685, 0.0139], ["C", 0.3361, 0.5033, 0.0135], ["C", 0.5005, 0.8349, 0.0134], ["C", 0.5029, 0.3367, 0.0141], ["C", 0.669, 0.6737, 0.0127], ["C", 0.8365, 0.0037, 0.0132], ["C", 0.669, 0.1674, 0.014], ["C", 0.8316, 0.5025, 0.0133], ["C", 0.0014, 0.835, 0.0148], ["C", 0.0048, 0.3367, 0.0146], ["Si", 0.1671, 0.6674, 0.0567], ["Si", 0.3327, 0.0003, 0.0557], ["Si", 0.1675, 0.1669, 0.0558], ["Si", 0.3337, 0.5003, 0.0557], ["Si", 0.5004, 0.8333, 0.0559], ["Si", 0.5004, 0.334, 0.0558], ["Si", 0.6668, 0.6681, 0.0554], ["Si", 0.8334, 1.0, 0.0557], ["Si", 0.6668, 0.1666, 0.056], ["Si", 0.8321, 0.5004, 0.0558], ["Si", 0.0002, 0.8335, 0.0563], ["Si", 0.0012, 0.3336, 0.0563], ["C", 0.1667, 0.5, 0.0699], ["C", 0.3333, 0.8333, 0.0699], ["C", 0.1667, 1.0, 0.0699], ["C", 0.3333, 0.3333, 0.0699], ["C", 0.5, 0.6667, 0.0699], ["C", 0.5, 0.1667, 0.0699], ["C", 0.6667, 0.5, 0.0699], ["C", 0.8333, 0.8333, 0.0699], ["C", 0.6667, 1.0, 0.0699], ["C", 0.8333, 0.3333, 0.0699], ["C", 0.0, 0.6667, 0.0699], ["C", 0.0, 0.1667, 0.0699], ["Si", 0.1667, 0.5, 0.112], ["Si", 0.3333, 0.8333, 0.112], ["Si", 0.1667, 1.0, 0.112], ["Si", 0.3333, 0.3333, 0.112], ["Si", 0.5, 0.6667, 0.112], ["Si", 0.5, 0.1667, 0.112], ["Si", 0.6667, 0.5, 0.112], ["Si", 0.8333, 0.8333, 0.112], ["Si", 0.6667, 1.0, 0.112], ["Si", 0.8333, 0.3333, 0.112], ["Si", 0.0, 0.6667, 0.112], ["Si", 0.0, 0.1667, 0.112], ["C", 0.1667, 0.6667, 0.1261], ["C", 0.3333, 0.0, 0.1261], ["C", 0.1667, 0.1667, 0.1261], ["C", 0.3333, 0.5, 0.1261], ["C", 0.5, 0.8333, 0.1261], ["C", 0.5, 0.3333, 0.1261], ["C", 0.6667, 0.6667, 0.1261], ["C", 0.8333, 0.0, 0.1261], ["C", 0.6667, 0.1667, 0.1261], ["C", 0.8333, 0.5, 0.1261], ["C", 0.0, 0.8333, 0.1261], ["C", 0.0, 0.3333, 0.1261], ["Si", 0.1667, 0.6667, 0.1681], ["Si", 0.3333, 0.0, 0.1681], ["Si", 0.1667, 0.1667, 0.1681], ["Si", 0.3333, 0.5, 0.1681], ["Si", 0.5, 0.8333, 0.1681], ["Si", 0.5, 0.3333, 0.1681], ["Si", 0.6667, 0.6667, 0.1681], ["Si", 0.8333, 0.0, 0.1681], ["Si", 0.6667, 0.1667, 0.1681], ["Si", 0.8333, 0.5, 0.1681], ["Si", 0.0, 0.8333, 0.1681], ["Si", 0.0, 0.3333, 0.1681], ["C", 1.0, 0.5, 0.1819], ["C", 0.1667, 0.8333, 0.1819], ["C", 0.0, 0.0, 0.1819], ["C", 0.1667, 0.3333, 0.1819], ["C", 0.3333, 0.6667, 0.1819], ["C", 0.3333, 0.1667, 0.1819], ["C", 0.5, 0.5, 0.1819], ["C", 0.6667, 0.8333, 0.1819], ["C", 0.5, 1.0, 0.1819], ["C", 0.6667, 0.3333, 0.1819], ["C", 0.8333, 0.6667, 0.1819], ["C", 0.8333, 0.1667, 0.1819], ["Si", 1.0, 0.5, 0.2241], ["Si", 0.1667, 0.8333, 0.2241], ["Si", 0.0, 0.0, 0.2241], ["Si", 0.1667, 0.3333, 0.2241], ["Si", 0.3333, 0.6667, 0.2241], ["Si", 0.3333, 0.1667, 0.2241], ["Si", 0.5, 0.5, 0.2241], ["Si", 0.6667, 0.8333, 0.2241], ["Si", 0.5, 1.0, 0.2241], ["Si", 0.6667, 0.3333, 0.2241], ["Si", 0.8333, 0.6667, 0.2241], ["Si", 0.8333, 0.1667, 0.2241], ["C", 0.1667, 0.6667, 0.2381], ["C", 0.3333, 0.0, 0.2381], ["C", 0.1667, 0.1667, 0.2381], ["C", 0.3333, 0.5, 0.2381], ["C", 0.5, 0.8333, 0.2381], ["C", 0.5, 0.3333, 0.2381], ["C", 0.6667, 0.6667, 0.2381], ["C", 0.8333, 0.0, 0.2381], ["C", 0.6667, 0.1667, 0.2381], ["C", 0.8333, 0.5, 0.2381], ["C", 0.0, 0.8333, 0.2381], ["C", 0.0, 0.3333, 0.2381], ["H", 0.1667, 0.6667, 0.2619], ["H", 0.3333, 0.0, 0.2619], ["H", 0.1667, 0.1667, 0.2619], ["H", 0.3333, 0.5, 0.2619], ["H", 0.5, 0.8333, 0.2619], ["H", 0.5, 0.3333, 0.2619], ["H", 0.6667, 0.6667, 0.2619], ["H", 0.8333, 0.0, 0.2619], ["H", 0.6667, 0.1667, 0.2619], ["H", 0.8333, 0.5, 0.2619], ["H", 0.0, 0.8333, 0.2619], ["H", 0.0, 0.3333, 0.2619], ["O", 0.8025, 0.157, 0.6471], ["Ta", 0.1066, 0.6426, 0.723], ["O", 0.7968, 0.9506, 0.8094], ["Al", 0.3209, 0.9753, 0.6629], ["N", 0.6812, 0.1198, 0.9143], ["N", 0.249, 0.9152, 0.852], ["Ta", 0.8071, 0.6544, 0.6847], ["Al", 0.6671, 0.6762, 0.9462], ["N", 0.1114, 0.1068, 0.7061], ["Al", 0.5252, 0.3075, 0.6753], ["Ta", 0.2716, 0.2501, 0.7295], ["N", 0.6629, 0.8524, 0.9571], ["Al", 0.0694, 0.0917, 0.8963], ["Al", 0.7937, 0.9815, 0.7698], ["N", 0.1834, 0.3266, 0.9614], ["O", 0.7016, 0.6722, 0.9097], ["O", 0.5462, 0.1536, 0.8601], ["Al", 0.4793, 0.8293, 0.945], ["Ta", 0.0143, 0.4474, 0.8297], ["Al", 0.4303, 0.0177, 0.8327], ["N", 0.3325, 0.1561, 0.6518], ["O", 0.7991, 0.1398, 0.7572], ["O", 0.0492, 0.1367, 0.8568], ["Al", 0.212, 0.8987, 0.8919], ["O", 0.3946, 0.3302, 0.6988], ["Al", 0.2809, 0.0795, 0.7878], ["O", 0.7335, 0.0367, 0.8545], ["N", 0.6722, 0.2951, 0.758], ["O", 0.6432, 0.8117, 0.6455], ["Ta", 0.5443, 0.1547, 0.935], ["O", 0.9231, 0.7575, 0.8167], ["Al", 0.6284, 0.1289, 0.7312], ["O", 0.4327, 0.7843, 0.9077], ["Al", 0.1599, 0.4922, 0.662], ["O", 0.8409, 0.7018, 0.9626], ["O", 0.8295, 0.6734, 0.6443], ["O", 0.6742, 0.0189, 0.7031], ["O", 0.9534, 0.6232, 0.6961], ["O", 0.0168, 0.4937, 0.6452], ["O", 0.3752, 0.0471, 0.9075], ["O", 0.3851, 0.3008, 0.8513], ["O", 0.3106, 0.9131, 0.698], ["O", 0.1756, 0.8347, 0.6446], ["O", 0.6737, 0.5237, 0.8582], ["O", 0.9804, 0.6177, 0.8518], ["Ta", 0.3735, 0.623, 0.8821], ["Al", 0.2129, 0.2445, 0.8336], ["Al", 0.7088, 0.1691, 0.8746], ["N", 0.4717, 0.8805, 0.8128], ["Ta", 0.8526, 0.336, 0.7727], ["O", 0.8634, 0.1837, 0.9642], ["Al", 0.8994, 0.1121, 0.8334], ["O", 0.0089, 0.5076, 0.9669], ["Al", 0.658, 0.8489, 0.7128], ["O", 0.3582, 0.1893, 0.9628], ["N", 0.4933, 0.9945, 0.9619], ["O", 0.8405, 0.5039, 0.9076], ["O", 0.6215, 0.489, 0.8061], ["O", 0.9879, 0.4898, 0.748], ["O", 0.3287, 0.6382, 0.646], ["O", 0.2883, 0.0895, 0.7489], ["Al", 0.011, 0.8496, 0.9449], ["Al", 0.7769, 0.0438, 0.9363], ["O", 0.2726, 0.7516, 0.7481], ["O", 0.0135, 0.0145, 0.6463], ["Al", 0.6539, 0.1088, 0.6703], ["O", 0.5256, 0.6892, 0.6987], ["N", 0.9708, 0.2735, 0.8097], ["O", 0.4982, 0.5064, 0.6457], ["O", 0.948, 0.127, 0.917], ["Al", 0.5089, 0.4864, 0.8367], ["O", 0.1456, 0.1088, 0.8049], ["Al", 0.1586, 0.1531, 0.6658], ["O", 0.6564, 0.4826, 0.6928], ["Al", 0.0032, 0.932, 0.7248], ["N", 0.5013, 0.6723, 0.8458], ["N", 0.0949, 0.4653, 0.9194], ["O", 0.321, 0.6848, 0.9634], ["Ta", 0.3399, 0.3384, 0.9373], ["N", 0.2564, 0.2107, 0.9043], ["O", 0.0879, 0.8273, 0.7326], ["Al", 0.3443, 0.6695, 0.8188], ["N", 0.1925, 0.5449, 0.8611], ["O", 0.1699, 0.5467, 0.6984], ["O", 0.3054, 0.419, 0.8157], ["O", 0.009, 0.9902, 0.9642], ["O", 0.546, 0.3312, 0.9086], ["Al", 0.688, 0.5138, 0.8969], ["O", 0.4776, 0.9922, 0.7507], ["Al", 0.3342, 0.4557, 0.7766], ["Al", 0.8012, 0.5703, 0.8274], ["O", 0.1415, 0.7248, 0.9098], ["O", 0.4933, 0.002, 0.6466], ["O", 0.1373, 0.8053, 0.9634], ["O", 0.057, 0.9184, 0.9073], ["O", 0.3985, 0.6412, 0.7821], ["O", 0.5851, 0.192, 0.6963], ["O", 0.9398, 0.9491, 0.7616], ["Al", 0.4124, 0.2065, 0.8821], ["O", 0.165, 0.3284, 0.6487], ["O", 0.2084, 0.3696, 0.7478], ["O", 0.416, 0.3481, 0.7673], ["O", 0.1628, 0.6376, 0.8105], ["N", 0.5129, 0.5097, 0.9608], ["O", 0.8864, 0.3343, 0.8666], ["Al", 0.0248, 0.2977, 0.94], ["O", 0.632, 0.8512, 0.7528], ["O", 0.8232, 0.8224, 0.7081], ["N", 0.8546, 0.4468, 0.8077], ["O", 0.6453, 0.317, 0.646], ["O", 0.4487, 0.1559, 0.8045], ["O", 0.3927, 0.4945, 0.9055], ["Al", 0.454, 0.8257, 0.7679], ["Al", 0.0069, 0.9137, 0.795], ["Al", 0.4975, 0.6585, 0.6617], ["O", 0.1657, 0.8918, 0.7926], ["Al", 0.1474, 0.6357, 0.9445], ["O", 0.6574, 0.3058, 0.9637], ["Al", 0.2964, 0.9315, 0.7353], ["Al", 0.5587, 0.3299, 0.7835], ["Ta", 0.008, 0.5247, 0.8908], ["Al", 0.6222, 0.873, 0.832], ["Al", 0.1133, 0.7721, 0.8265]]}, "definitions": "The barrier for holes is the channel's valence edge less the insulator's, and that for electrons is the insulator's conduction edge less the channel's. By our own rule, the glass's valence edge passes over one filled level for every 20 anions, which in oxides usually puts it 0.2 to 0.7 eV under the highest, and with nitrogen can put it further. Its conduction edge passes over up to as many empty levels that are spread over fewer than ten atoms.", "run_times": ["r²SCAN and HSE06 on the channel's crystal (8 atoms): 8 s on 16 vCPUs (Intel Xeon).", "melt, quench and vibrations of the glass with PET-MAD, 6 runs (117 atoms): 1,070 to 2,501 s each on 4 vCPUs (AMD EPYC, Intel Xeon).", "r²SCAN relaxation of the glass in the DFT code, 6 runs (117 atoms): 149 to 456 s each on 16 vCPUs (Intel Xeon).", "levels of the glass in the DFT code, once with HSE06 and twice with dielectric-dependent PBE0, 6 runs (117 atoms): 219 to 464 s each on 16 vCPUs (Intel Xeon).", "melt and quench of the insulator on the channel with PET-MAD, 10 runs (291 atoms): 753 to 1,647 s each on 16 vCPUs (AMD EPYC, Intel Xeon).", "r²SCAN relaxation of the stack in the DFT code, 10 runs (387 atoms): 202 to 472 s each on 16 vCPUs (Intel Xeon)."]}